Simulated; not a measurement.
{"formula": "Mg3N2", "space_group": "Ia-3", "property": "band gap under pressure", "method": {"name": "r²SCAN, from cells of slightly less and more volume with the shape and atoms relaxed, at 0 K", "program": "dft", "known_error": "In our tests of r²SCAN on nine mostly stiff crystals without moments, the gap's dE/d ln V was on average 1.0 eV from the measured one and its dE/dP 7 meV per GPa, though a soft crystal's error per GPa can be many times that."}, "notes": ["The remaining notes are on the crystal's structure and ground state.", "The gap in r²SCAN is typically 20 to 30% too narrow, by our tests."], "structure": {"cell": {"a": 9.932}, "sites": [["Mg", "48e", 0.0978, 0.139, 0.6322], ["N", "8a", 0, 0, 0], ["N", "24d", 0.2808, 0, 0.25]], "relaxed_in": "r²SCAN", "starting_structure": "a calculated one from the Materials Project"}, "values": {"gap_slope_with_pressure_meV_per_GPa": 42.3, "gap_slope_with_log_volume_eV": -5.04, "least_direct_gap_slope_with_log_volume_eV": -5.08, "hydrostatic_bulk_modulus_GPa": 119}, "ground_state": {"method": "r²SCAN", "program": "dft", "energy_above_hull_meV_per_atom": 0, "band_gap_eV": 2.22, "magnetic_order": "none"}, "notes_on_the_results": {"notes": ["With 2% less and more volume (steps of 0.02 in ln V), and the shape and atoms relaxed, the pressure changes by +2.48 and −2.29 GPa, which is a bulk modulus of 119 GPa.", "The r²SCAN gap changes by +101 meV when squeezed and by −100 meV when stretched, so dE/d ln V is −5.04 eV and dE/dP is 42.3 meV per GPa.", "The least direct gap changes by +102 meV when squeezed and by −101 meV when stretched, so its dE/d ln V is −5.08 eV and its dE/dP is 42.6 meV per GPa."]}, "run_times": {"this_property": ["r²SCAN relaxation in a fixed cell, 3 runs (40 atoms, 5×5×5 k-mesh): from 21 s (4 steps) to 33 s (2 steps) on 16 vCPUs, summing to 78 s.", "r²SCAN single point with band energies, 3 runs (40 atoms, 3×3×3 k-mesh): from 5 s (bands at 9 k-points) to 6 s (bands at 10 k-points) on 16 vCPUs (AMD EPYC), summing to 16 s.", "Together these used 25 vCPU-minutes."]}}